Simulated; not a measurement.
{"formula": "In3VO7", "space_group": "Cmcm", "property": "vacancy", "of": {"defect": "V vacancy", "charge": 0}, "method": {"name": "r²SCAN supercell, relaxed in a fixed cell", "program": "dft", "known_error": "In 25 pure metals the vacancy's energy was 0.3 eV from the measured one on average and up to 1.1 eV off, and five vacancies other than O's in compounds with a gap were 0.2 to 1.1 eV too low; no alloy or metallic compound was checked, and of magnetic compounds only two oxides, whose O vacancies were 0.3 and 0.9 eV too high."}, "notes": ["Only the neutral defect was calculated, though in a crystal with a gap a charged one may cost less.", "The remaining notes are on the crystal's structure and ground state.", "The gap in r²SCAN is typically 20 to 30% too narrow, by our tests."], "caution": "Some of these results are doubtful; see the notes after them.", "values": {"formation_energy_with_its_atom_put_in_its_element_eV": null, "element_as": null, "change_of_net_moment_muB": null}, "structure": {"cell": {"a": 10.263, "b": 7.384, "c": 6.953}, "sites": [["In", "4c", 0, 0.4403, 0.25], ["In", "8d", 0.25, 0.25, 0], ["V", "4c", 0, 0.9779, 0.25], ["O", "4a", 0, 0, 0], ["O", "8e", 0.3652, 0, 0], ["O", "8g", 0.1268, 0.1952, 0.25], ["O", "8g", 0.1326, 0.8257, 0.25]], "relaxed_in": "r²SCAN", "starting_structure": "a calculated one from the Alexandria database"}, "ground_state": {"method": "r²SCAN", "program": "dft", "energy_above_hull_meV_per_atom": 66, "magnetic_order": "none"}, "notes_on_the_results": {"notes": ["Those differ slightly, which adds to the error of any difference between the runs, and can by itself fail a check.", "Its energy isn't settled. Of the 43 atoms over 5.1 Å away, it moves 6 by more than the 0.5 Å that is allowed. The largest such move is O's 0.57 Å, so the supercell may be too small for it, or the crystal unstable. The crystal itself has a lower form, into which the defect lets it relax. With the atom put back, the supercell of 88 atoms relaxes to 6 meV per atom under the crystal, or 0.56 eV in all. There O has moved furthest, by 0.54 Å, and to within 0.1 Å the space group is P2_1. In a supercell of 88 atoms that repeats every 10.1 Å, the calculation gave 12.20 eV for the vacancy, against bcc V (space group Im-3m). The vacancy is set against the supercell relaxed without it, which lies 0.56 eV under the undistorted crystal. The cell's net moment changed by 1.00 μB. A lone vacancy's energy in this crystal may be very different, so nothing here counts as a value. A learned potential (PET-OMat) gave DFT its first guess. Nine further starting structures for DFT had a new bond or two between the vacancy's anions, or one anion moved into the empty site. One of the first kind gave the lowest form. Its lead over the other forms may include the crystal's own gain."]}, "run_times": {"this_property": ["The learned potential PET-OMat, relaxations of a supercell with a vacancy (87 atoms, 1 defect position): 3.6 min on 16 vCPUs (AMD EPYC).", "r²SCAN relaxation in a fixed cell, 23 runs (8 k-points): from 50 s (87 atoms, 10 steps) to 4.7 min (87 atoms, spin-polarised, 20 steps) on 16 vCPUs (AMD EPYC), summing to 39 min.", "r²SCAN single point, 27 runs: from 24 s (87 atoms, 8 k-points, spin-polarised) to 2.3 min (87 atoms, 3×3×3 k-mesh, spin-polarised) on 16 vCPUs (AMD EPYC), summing to 24 min.", "r²SCAN single point, 2 runs (22 atoms): 11 s (32 k-points) and 18 s (108 k-points) on 4 vCPUs (AMD EPYC).", "r²SCAN single point, 6 runs (87 atoms, 8 k-points, spin-polarised): 2.8 to 3.5 min each on 16 vCPUs (AMD EPYC), summing to 19 min.", "Together these used 23 vCPU-hours.", "Its runs, timed or not, include those on the perfect crystal, but not any shared ones behind its element's energy."]}}